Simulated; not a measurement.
{"formula": "Y3RhSn2", "space_group": "Pnma", "property": "Mössbauer parameters", "of": {"nucleus": "119Sn"}, "method": {"name": "r²SCAN", "program": "dft", "known_error": "In our tests its isomer shifts missed 27 measured ones by 0.12 mm/s on average, and its splittings were typically a quarter off, and too large for tin(II)."}, "notes": ["The parameters are for atoms at rest. Velocities are for the γ ray of 23.87 keV. The splitting has the sign of eQVzz, for the excited level's tabulated quadrupole moment Q of −132 mb (Stone, IAEA, INDC(NDS)-0833, 2021). A site's number counts its element's sites in the structure's order.", "The hyperfine field rests on the calculated magnetic order, leaves out its orbital and dipolar parts, and isn't given as a value. At Sb in Pd₂MnSb it was 15% too large (Phys. Rev. C 13, OSTI 7362589).", "The isomer shift is against CaSnO₃ or SnO₂, from the density at the nucleus by a straight line that is fitted to the measured shifts of 27 sites. How well it ranks similar crystals hasn't been tested.", "Spin–orbit coupling is left out, which can move the gradients at and beside Sn. In our tests it moved some heavy elements' by next to nothing, and Bi's in Bi₂Se₃ by over half.", "The gradients are those of the magnetic state, whose order, uneven filling of the orbitals or slight distortion can give a site a gradient or an asymmetry that the structure's symmetry forbids."], "caution": "The crystal's structure or ground state is in some doubt; see the notes after the results.", "values": {"sites": {"Sn1": {"isomer_shift_mm_per_s": 1.75, "quadrupole_splitting_mm_per_s": -0.35, "Vzz_1e21_V_per_m2": 3.94, "asymmetry": 0.61, "Vzz_axis": "along b", "contact_hyperfine_field_T": null}, "Sn2": {"isomer_shift_mm_per_s": 1.76, "quadrupole_splitting_mm_per_s": 0.42, "Vzz_1e21_V_per_m2": -4.98, "asymmetry": 0.39, "Vzz_axis": "at 27° to its shortest bond (to Rh)", "contact_hyperfine_field_T": null}}, "mean_isomer_shift_mm_per_s": 1.76}, "structure": {"cell": {"a": 12.286, "b": 4.366, "c": 11.688}, "sites": [["Y", "4c", 0.0532, 0.25, 0.131], ["Y", "4c", 0.2387, 0.25, 0.7924], ["Y", "4c", 0.3794, 0.25, 0.0471], ["Rh", "4c", 0.1276, 0.25, 0.3696], ["Sn", "4c", 0.0005, 0.25, 0.6905], ["Sn", "4c", 0.3123, 0.25, 0.4994]], "relaxed_in": "r²SCAN", "starting_structure": "a calculated one from the Alexandria database"}, "ground_state": {"method": "r²SCAN", "program": "dft", "energy_above_hull_meV_per_atom": 0, "magnetic_order": "ferromagnetic", "kind_of_order_is_decided_in_this_method": false}, "notes_on_the_results": {"notes": ["At Sn1 the calculation gives a contact hyperfine field of −0.7 T, counted as positive along the crystal's net spin moment.", "At Sn2 the calculation gives a contact hyperfine field of +0.4 T, counted as positive along the crystal's net spin moment.", "By Löwdin's projections, Sn1's valence shell holds 1.34 s and 3.30 p electrons, of which the p orbital along the axis of Vzz holds 1.04 electrons, and the two across it 1.13 each on average; Sn2's valence shell holds 1.38 s and 3.32 p electrons, of which the p orbital along the axis of Vzz holds 1.12 electrons, and the two across it 1.10 each on average. These counts move charge from anions to cations, so they compare only between sites with like neighbours, and to about 0.03 electron. In our tests an imbalance of under 0.2 electron followed the gradient poorly. In a few test crystals an s electron was worth about +3.6 mm/s of shift, and a p electron −0.4.", "The remaining notes are on the crystal's structure and ground state.", "The magnetic order is undecided, since the lowest states are too close to rank with confidence. DFT often gives a metal weak moments that the real one lacks, so this one's may not be real."]}, "run_times": {"this_property": ["r²SCAN single point with electric field gradients, 2 runs (24 atoms, spin-polarised): 74 s (144 k-points) and 1.9 min (320 k-points) on 16 vCPUs (AMD EPYC).", "r²SCAN single point (24 atoms, 144 k-points, spin-polarised): 87 s on 16 vCPUs (AMD EPYC).", "Together these used 74 vCPU-minutes."]}}